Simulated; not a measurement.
{"formula": "Sr2Pt3Si", "space_group": "Pmm2", "property": "band gap", "method": {"name": "HSE06, without phonons or spin–orbit coupling", "program": "dft", "known_error": "In our tests HSE06 closed several narrow gaps, of up to 0.3 eV, and an optical one of 0.75 eV. A zero can also be false where the real crystal has a lower symmetry."}, "structure": {"cell": {"a": 4.071, "b": 4.446, "c": 7.755}, "sites": [["Sr", "1a", 0, 0, 0], ["Sr", "1c", 0.5, 0, 0.4735], ["Pt", "1b", 0, 0.5, 0.3333], ["Pt", "1b", 0, 0.5, 0.6679], ["Pt", "1d", 0.5, 0.5, 0.1128], ["Si", "1d", 0.5, 0.5, 0.8186]], "relaxed_in": "r²SCAN", "starting_structure": "a calculated one from the Alexandria database"}, "values": {"band_gap_eV": 0.0, "band_gap_with_spin_orbit_eV": null}, "ground_state": {"method": "r²SCAN", "program": "dft", "energy_above_hull_meV_per_atom": 105, "band_gap_eV": 0.0, "band_gap_with_spin_orbit_eV": 0.0, "magnetic_order": "none"}, "notes_on_the_results": {"notes": ["HSE06 with spin–orbit coupling wasn't run, since so plain a metal would have no gap with it either."]}, "run_times": {"this_property": ["HSE06 single point with band energies (6 atoms, 108 k-points, bands at 9 k-points): 35 s on 16 vCPUs (Intel Xeon)."]}}